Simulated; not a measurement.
{"formula": "BaYb2Si3O10", "space_group": "P2_1/m", "property": "magnetic ordering temperature, exchange couplings and magnons", "method": {"name": "r²SCAN fit to collinear orders' energies, with a classical Monte Carlo", "program": "The DFT code and UppASD 6.0.2", "known_error": "Our tests had too few crystals with such spins to give its error."}, "notes": ["The couplings are from the energies of collinear orders, with the relaxed crystal held. 17 runs were made, in cells of up to 64 atoms. The k-meshes have 24 to 48 points.", "The Curie–Weiss temperature is much rougher than an ordering temperature, and can have the wrong sign where couplings compete.", "With the same couplings, quantum spins S would have mean-field and Curie–Weiss temperatures (S + 1)/S times as large as these classical ones.", "The remaining notes are on the crystal's structure and ground state.", "r²SCAN binds trivalent Yb too weakly, by about 0.6 eV for each Yb atom beyond its usual error, and divalent YbCl₂ by 0.4, in our tests against measurement. It also puts Yb's filled 4f levels too high, which narrows the gap of a compound of divalent Yb or closes it.", "Beside the open 4f shell of trivalent Ce, Eu or Yb, the gap in r²SCAN usually opens at the 4f levels, and was 4 to 8 times too narrow in our tests on five oxides.", "With spin–orbit coupling a gap in r²SCAN is usually too narrow, so it needn't be nearer the real one than the gap without.", "r²SCAN can choose the wrong magnetic order, or give one to a crystal that really has none."], "structure": {"cell": {"a": 5.387, "b": 12.106, "c": 6.797, "beta": 106.64}, "sites": [["Ba", "2e", 0.2392, 0.25, 0.4829], ["Yb", "4f", 0.1557, 0.5998, 0.18], ["Si", "2e", 0.4197, 0.25, 0.0143], ["Si", "4f", 0.3047, 0.5589, 0.7107], ["O", "2e", 0.1248, 0.25, 0.8666], ["O", "2e", 0.6349, 0.25, 0.8908], ["O", "4f", 0.1038, 0.5486, 0.8515], ["O", "4f", 0.1596, 0.6195, 0.4973], ["O", "4f", 0.4379, 0.0574, 0.6909], ["O", "4f", 0.453, 0.1422, 0.1653]], "relaxed_in": "r²SCAN", "starting_structure": "a measured one from the Crystallography Open Database"}, "values": {"neel_temperature_K": null}, "ground_state": {"method": "r²SCAN", "program": "dft", "energy_above_hull_meV_per_atom": 0, "magnetic_order": "antiferromagnetic"}, "notes_on_the_results": {"notes": ["Because of the f moments of Yb, none of the figures below is given as a value.", "They are fitted to E = −Σ J e·e over pairs of unit vectors, so a positive J favours parallel spins. There are 10 couplings, out to 7.4 Å, which take in those of longer bonds. The fit has no separate term for one bond within that reach. The fit misses the energies by 0.00 meV per spin, where those energies span 1.3 meV per spin. The spins are Yb 1.0 μB, by the orders' net moments. Spin–orbit coupling is left out, and the functional describes the f moments of Yb badly, so what follows may be far from the truth.", "The chief couplings in meV, each with the first atom's number of such neighbours and how their spins lie: Yb–Yb −1.02 (1 at 3.51 Å, opposed), +0.16 (1 at 3.64 Å, parallel), +0.01 (2 at 5.39 Å, parallel), +0.01 (1 at 5.41 Å, opposed), −0.03 (1 at 5.55 Å, opposed), +0.04 (1 at 5.64 Å, opposed), 0.00 (2 at 6.50 Å, parallel), 0.00 (2 at 6.56 Å, opposed), +0.03 (2 at 6.80 Å, parallel), 0.00 (2 at 7.37 Å, parallel).", "All of one atom's couplings add up to: Yb +1.24 meV. In such a sum each counts as positive where it favours this order. In the model, parallel spins lie 1.0 meV per spin above this order, with the structure held.", "In the model this order is stable against every small turn, so no spiral, canting or other order lies lower.", "In a classical Monte Carlo (UppASD) it orders at 0.76 K, against 4.8 K in mean field. In one direction the order has next to no stiffness, so the Monte Carlo's figure depends much on the shape of the sample that was simulated, and isn't given as a value. The Curie–Weiss temperature is −3.0 K.", "Magnons, by UppASD's linear spin-wave theory without anisotropy: their band is 2.1 meV wide, and long waves travel at 0.69 km/s in the fastest direction and 0.07 in the slowest."]}, "run_times": {"this_property": ["r²SCAN single point, 17 runs (spin-polarised): from 2.1 min to 7.5 min (both of those: 64 atoms, 24 k-points) on 16 vCPUs (AMD EPYC), summing to 62 min.", "UppASD, classical Heisenberg Monte Carlo temperature scan with the model's ground state and spin waves (4 spins and 30 couplings per cell, supercells of some thousands of spins): 15 s on 16 vCPUs (Intel Xeon).", "Together these used 17 vCPU-hours."]}}